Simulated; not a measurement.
{"formula": "GaSn", "space_group": "Cmcm", "property": "optical response and colour of a metal", "method": {"name": "r²SCAN", "program": "dft", "known_error": "In our tests on 21 metals, its reflectance near 633 nm missed the measured one by 4 percentage points in the median, but by 19 to 28 in copper, TiN and AuAl₂, and in an earlier test by 38 in VN."}, "notes": ["The spectrum is that of independent particles, without local fields or spin–orbit coupling. The free electrons' damping isn't calculated, but taken as 0.1 eV. The transitions between bands are smeared by 0.1 eV, and their lifetimes, which would smooth peaks and dips, are left out.", "A reflectance is a flat surface's at normal incidence, and the colour is that of its mirror reflection in daylight. They and ε are means over polarisations. The film is free-standing and has that mean ε, and the sunlight is AM1.5G. The sphere is far smaller than the wavelength, and a value for a range is a mean over photon energy.", "The lowest plasmon is taken as the first energy at which ε₁ rises through zero with an ε₂ under 2, or under 5 if that zero is sharp. The strongest peak of energy loss can lie far higher. Over 8 eV ε₁ often grazes zero, so the plasmon can be many eV wide, and another zero could have counted. Its energy hasn't been tested against measurement.", "The remaining notes are on the crystal's structure and ground state.", "r²SCAN puts grey tin, the reference for Sn, about 0.1 eV per atom too far below white tin, the metal (against the real difference in Mehl et al., arXiv:2010.07168). So a metal's formation energy can be about 0.1 eV too high for each Sn atom, as our fit to measured intermetallics also finds, with a wide scatter. That changes its energy above the hull only where elemental Sn is a competing phase."], "values": {"unscreened_plasma_energy_of_free_electrons_eV": 9.26, "least_unscreened_plasma_energy_over_polarisations_eV": 8.76, "polarisation_of_plasmon_and_onset": "along c", "lowest_plasmon_eV": 13.54, "interband_onset_eV": null, "reflectance_percent": {"450 nm": 86, "550 nm": 86, "633 nm": 83, "650 nm": 84}, "permittivity_at_633_nm": {"ε1": -35, "ε2": 27}, "interband_ε2": {"0.5 eV": 116, "0.75 eV": 105, "1 eV": 68, "1.25 eV": 50, "1.5 eV": 36, "2 eV": 26, "3 eV": 7.0, "5 eV": 2.5}, "plasmonic_quality_−ε1/ε2_at_633_nm": 1.3, "colour_CIELAB": {"L*": 94, "a*": -1, "b*": -1, "C*": 1}, "sunlight_absorbed_by_an_opaque_piece_percent": 14, "daylight_through_a_10_nm_film_percent": 10, "width_of_hyperbolic_range_eV": 0.0, "absorption_of_a_small_sphere_in_water_um2_per_um3": {"400 to 700 nm": 4.5, "700 to 1350 nm": 1.3}, "mean_interband_ε2_from_800_to_2500_nm": 73}, "structure": {"cell": {"a": 3.013, "b": 17.901, "c": 3.442}, "sites": [["Ga", "4c", 0, 0.2063, 0.25], ["Sn", "4c", 0, 0.9261, 0.25]], "relaxed_in": "r²SCAN", "starting_structure": "a calculated one from the Alexandria database"}, "ground_state": {"method": "r²SCAN", "program": "dft", "energy_above_hull_meV_per_atom": 142, "magnetic_order": "none"}, "notes_on_the_results": {"notes": ["The free electrons' plasma energy is 9.26 eV (8.8 along a, 8.8 along b and 10.1 along c). The plasmon is given for light polarised along c, where the crystal conducts best. With the transitions between bands, the lowest plasmon lies at 13.54 eV, where that polarisation's ε₁ rises through zero and ε₂, with the free electrons' part, is 0.15.", "Up to 8 eV, the mean ε₂ of the transitions between bands has a local peak of 115 at 0.5 eV. For light polarised along c, the ε₂ of the transitions between bands is already over 1 at 0.3 eV, the lowest energy that is looked at, so no onset is given. A clear window, in which it stays under 1 just above the plasmon, is looked for only where the plasmon lies under 5 eV.", "At 633 nm, depending on the polarisation, it reflects 86% along a, 78% along b and 86% along c, a contrast of 8 points.", "The absorption of a small sphere of it in water has no strong, clear peak between 0.5 and 5 eV, but rises to 74 μm² per μm³ by 5 eV. The sphere's plasmon needs ε₁ near −3.5 and a small ε₂.", "The remaining notes are on the crystal's structure and ground state.", "The crystal's relaxation began in space group P2_1/m with 4 atoms in the primitive cell, and ended within 0.03 Å of the higher symmetry of space group Cmcm."]}, "run_times": {"this_property": ["r²SCAN single point with independent-particle optics (4 atoms, 672 k-points, 336-point k-mesh for the optics, 57 bands, k·p interpolation between the k-points): 72 s on 4 vCPUs (Intel Xeon)."]}}